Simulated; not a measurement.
{"formula": "Na5NdW4O16", "space_group": "I4_1/a", "property": "effective masses", "method": {"name": "r²SCAN without spin–orbit coupling or phonons, as the bare bands' conductivity masses, averaged over each edge's carriers at 300 K", "program": "Our DFT code and BoltzTraP2 26.3.1"}, "notes": ["A carrier's mass is the harmonic mean over directions.", "The distance to the next band is the least at one k-point, among the states within 0.1 eV of the edge.", "A density-of-states mass gives the effective density of states at 300 K, and can lie under the conductivity mass where a band isn't parabolic.", "Spin–orbit coupling on its heavy atoms can change the masses markedly.", "Real 4f levels, which are left out, can lie within the gap, and then take the place of a band edge.", "The remaining notes are on the crystal's structure and ground state.", "Nd is calculated as trivalent, with its 4f electrons held in the core, so their moment and levels are left out. Its PAW file is pslibrary's, regenerated with an added f projector that was set by agreement with VASP.", "The gap in r²SCAN is usually too narrow, but the 4f levels that are left out, above all Pr's and Tb's, can really lie inside a wide gap, and make the real one narrower still.", "The ground state's values with spin–orbit coupling are our DFT code's without it, plus the changes that VASP finds in r²SCAN, since our DFT code can't add it with our PAW files that hold 4f electrons in the core."], "caution": "Some of these results are doubtful; see the notes after them.", "structure": {"origin_choice": 2, "cell": {"a": 11.567, "c": 11.387}, "sites": [["Na", "4a", 0, 0.25, 0.125], ["Na", "16f", 0.1217, 0.0452, 0.8422], ["Nd", "4b", 0, 0.25, 0.625], ["W", "16f", 0.0958, 0.0682, 0.3596], ["O", "16f", 0.0281, 0.3989, 0.2734], ["O", "16f", 0.0609, 0.3662, 0.7941], ["O", "16f", 0.0843, 0.4332, 0.561], ["O", "16f", 0.1832, 0.4659, 0.9852]], "relaxed_in": "r²SCAN", "starting_structure": "a calculated one from the Materials Project"}, "values": {"electron_mass_mₑ": 7.8, "electron_masses_by_direction_mₑ": {"in the ab plane": 6.6, "along c": 13}, "electron_density_of_states_mass_mₑ": 5.7, "effective_density_of_conduction_states_at_300_K_per_cm3": 3.4e+20, "conduction_bottom_at": "Γ", "distance_to_the_next_conduction_band_eV": 0.0, "hole_mass_mₑ": 13, "hole_masses_by_direction_mₑ": {"in the ab plane": 15, "along c": 10}, "hole_density_of_states_mass_mₑ": 14, "effective_density_of_valence_states_at_300_K_per_cm3": 1.3e+21, "valence_top_at": "Γ", "distance_to_the_next_valence_band_eV": 0.0}, "ground_state": {"method": "r²SCAN", "program": "our DFT code", "energy_above_hull_meV_per_atom": 5, "magnetic_order_without_4f_moments": "none"}, "notes_on_the_results": {"notes": ["Two bands meet at the valence top, to within 5 meV."], "on_the_method": {"known_error": "We have no test on bands as narrow as its electrons' and holes', whose masses depend strongly on the functional, and whose real carriers often hop as small polarons."}}, "run_times": {"this_property": ["Our DFT code, r²SCAN single point with band energies, 6 runs (52 atoms, 16 k-points): from 7 s (bands at 1 k-point) to 3.5 min (bands at 320 k-points) on 16 vCPUs (AMD EPYC), summing to 8.0 min.", "BoltzTraP2, band interpolation and Boltzmann transport (52 atoms, 32 bands, 115 irreducible k-points): 7 s on 4 vCPUs (AMD EPYC).", "Together these used 2.1 vCPU-hours."]}}